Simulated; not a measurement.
{"material": "amorphous As₈Se₉₂", "family": "infrared chalcogenide glasses", "design": {"base": "Se", "second": "As", "second_percent": 8, "third": null, "third_percent": 0, "fourth": null, "fourth_percent": 0}, "nominal_atomic_percent": {"As": 8.0, "Se": 92.0}, "method": "One cell of this glass, which learned potentials quenched from the melt and DFT then relaxed. One cell's values scatter about the glass's. The melts were cooled under a load, which was chosen to bring six trial glasses near their measured densities. So fast a quench leaves more disorder than a real glass has, and the composition may really crystallise or unmix. VASP then calculated the cells in r²SCAN+rVV10 at one k-point, without spin. A learned potential proposes how the ions follow a strain or a field, and directions in which it slides are pinned. That can leave one cell's modulus a fifth too high. The moduli are Voigt's averages, an upper bound. Neighbours are counted within 0.4 Å of the sum of their covalent radii but not across four-membered rings, and their means are over the atoms. The mean bond length averages each kind of bond's median. The formation energy is from the elements' crystals and molecules, with no correction. The electrons' responses are plain r²SCAN's. The spectrum is of independent electrons on a finer mesh, with the empty bands raised by HSE06's shift. Tauc's line is fitted where α is 100,000 to 400,000 per cm. The index is at 1550 nm, from that spectrum alone. The index leaves out the defects' absorption, below the Tauc gap or under 0.25 eV in r²SCAN. A nearly gapless cell's index can be a fifth from the others'.", "check_against_measurements": {"summary": "Against measurements on chalcogenide films and glasses, this method's mean error, and its root-mean-square error in a change, were: density 3% low and 4% (32 cases, and 1 with no value); Young's modulus 14% low and 20% (32 cases); index 7% high and 11% (18 cases); dielectric constant κ 4% high and 24% (8 cases, and 2 with no value); Tauc gap 22% low and 29% (27 cases). Over amorphous materials of all sorts, they were 1% high and 2% for 50 bond lengths, and 1% high and 13% for 53 coordination numbers. Between like materials the Tauc gap did no better than predicting no change. There were too few cases to judge dielectric constant κ. No formation energy or thermal conductivity was compared.", "properties": {"density": {"bar": "met", "least_change_taken_as_resolved": "10%"}, "Young's modulus": {"bar": "missed, with an error in a change of 20%, against a bar of 13% and 44% for predicting no change", "least_change_taken_as_resolved": "22%"}, "refractive index": {"bar": "missed, with an error in a change of 11%, against a bar of 3.5% and 22% for predicting no change", "least_change_taken_as_resolved": "13%"}, "mean bond length": {"bar": "missed, with an error in a change of 2.7% among films, against a bar of 2% and 22% for predicting no change", "least_change_taken_as_resolved": "4%"}, "mean coordination number": {"bar": "missed, with an error in a change of 13% (15% among films), against a bar of 10% and 69% for predicting no change", "least_change_taken_as_resolved": "17%"}}, "failed": {"Tauc gap, between like materials": "an error in a change of 29%, against a bar of 9% and 24% for predicting no change"}}, "atoms_in_the_cell": {"As": 8, "Se": 92}, "density_g_per_cm3": 4.243, "youngs_modulus_gpa": 11.69, "mean_coordination": 2.08, "mean_bond_length_angstrom": 2.372, "formation_energy_ev_per_atom": 0.068, "static_dielectric_constant": 9.271, "refractive_index": 2.693, "tauc_gap_ev": 1.486, "bulk_modulus_gpa": 11.313, "shear_modulus_gpa": 4.402, "electronic_dielectric_constant": 7.195, "hse06_gap_between_levels_at_gamma_ev": 1.386, "failures": [], "structure_from_the_learned_potential": {"cubic_cell_side_angstrom": 14.543, "positions_angstrom": {"As": [[2.655, 3.598, 9.428], [7.5, 10.948, 5.323], [0.061, 8.659, 2.028], [8.657, 4.738, 9.082], [14.482, 2.647, 12.343], [0.405, 4.965, 14.401], [4.36, 6.942, 13.176], [10.997, 7.832, 6.574]], "Se": [[9.535, 12.249, 0.55], [5.79, 11.752, 6.921], [8.192, 13.674, 13.774], [2.654, 5.525, 6.261], [7.787, 1.136, 0.401], [6.156, 7.663, 11.693], [0.027, 4.858, 3.23], [11.704, 5.693, 7.494], [13.709, 1.159, 3.348], [14.047, 10.539, 8.058], [6.31, 5.223, 1.191], [14.301, 1.178, 8.3], [11.039, 7.107, 10.741], [2.885, 4.024, 11.816], [14.082, 11.871, 0.851], [10.308, 14.476, 2.994], [5.365, 8.585, 2.504], [12.056, 0.906, 1.713], [2.597, 12.3, 9.492], [5.109, 8.161, 6.305], [5.762, 7.912, 8.527], [10.429, 3.951, 0.028], [7.719, 12.801, 3.941], [11.899, 9.075, 11.62], [0.246, 3.378, 9.212], [3.874, 13.851, 12.244], [5.301, 13.887, 2.241], [3.373, 9.068, 13.639], [7.969, 8.78, 8.455], [1.039, 9.241, 6.919], [6.78, 11.621, 9.884], [4.103, 10.29, 6.225], [2.034, 7.225, 1.902], [7.389, 5.701, 12.098], [2.697, 0.244, 4.662], [9.556, 5.775, 1.229], [11.014, 12.428, 5.757], [2.963, 3.263, 6.275], [2.664, 2.471, 4.01], [4.96, 14.153, 4.618], [13.222, 3.247, 4.281], [11.455, 10.816, 10.083], [5.251, 10.472, 13.147], [14.526, 10.635, 13.244], [12.874, 6.516, 9.329], [7.893, 8.926, 14.503], [3.24, 1.267, 9.503], [8.042, 10.755, 1.593], [6.719, 4.567, 6.086], [10.177, 12.217, 11.459], [3.267, 8.44, 3.502], [8.235, 11.026, 11.77], [4.327, 2.393, 14.516], [0.047, 13.196, 11.449], [4.453, 12.423, 14.081], [7.815, 13.491, 9.026], [2.658, 9.982, 10.053], [9.845, 8.769, 3.425], [14.457, 7.688, 5.525], [0.585, 9.346, 10.813], [13.228, 5.642, 1.454], [2.499, 6.37, 11.739], [10.514, 1.371, 8.85], [6.319, 6.494, 3.121], [4.012, 4.394, 1.089], [8.685, 2.797, 13.506], [8.267, 3.208, 7.292], [2.108, 12.731, 7.235], [13.976, 8.513, 14.234], [13.593, 4.888, 12.419], [0.277, 5.726, 6.758], [12.991, 13.986, 12.972], [9.874, 1.647, 4.509], [10.347, 3.309, 10.141], [6.924, 0.849, 10.117], [12.285, 1.731, 7.301], [12.499, 10.947, 4.679], [5.384, 1.64, 8.529], [6.678, 4.22, 10.429], [1.205, 10.793, 2.051], [11.012, 6.942, 4.342], [8.636, 7.37, 6.661], [3.55, 0.597, 1.295], [1.709, 14.414, 12.765], [0.368, 2.59, 0.207], [11.536, 10.246, 2.667], [9.424, 11.161, 6.913], [14.306, 12.695, 6.974], [8.487, 3.15, 3.332], [6.424, 2.961, 4.441], [9.851, 7.699, 14.351], [12.267, 1.564, 12.274]]}}, "structure_relaxed_by_dft": {"cubic_cell_side_angstrom": 14.546, "positions_angstrom": {"As": [[2.704, 3.242, 9.338], [7.632, 11.002, 5.302], [0.062, 8.936, 2.206], [8.493, 4.785, 9.195], [14.236, 2.409, 12.784], [0.161, 5.204, 14.386], [4.007, 6.828, 12.794], [11.205, 7.994, 6.697]], "Se": [[9.58, 12.339, 0.488], [5.885, 11.662, 6.904], [8.169, 13.682, 13.649], [3.149, 5.203, 6.183], [7.559, 1.15, 0.147], [6.008, 7.587, 11.667], [14.322, 5.047, 3.261], [11.873, 5.753, 7.371], [13.466, 1.334, 3.462], [14.285, 9.526, 8.536], [6.02, 5.153, 1.124], [14.144, 1.212, 7.854], [11.495, 6.938, 10.814], [2.696, 3.86, 11.682], [0.023, 12.376, 1.009], [10.118, 0.103, 2.894], [5.331, 8.543, 2.332], [11.99, 0.971, 1.686], [2.988, 12.433, 9.305], [5.151, 8.122, 6.115], [5.859, 7.857, 8.317], [10.283, 3.961, 0.392], [7.734, 12.898, 3.989], [12.322, 9.026, 11.375], [0.355, 2.67, 9.571], [4.011, 13.746, 12.259], [5.238, 13.819, 2.263], [2.759, 8.949, 13.118], [8.037, 8.78, 8.331], [1.343, 9.088, 6.866], [6.818, 11.598, 9.979], [4.28, 10.346, 5.872], [1.931, 7.394, 1.796], [7.063, 5.533, 12.228], [2.511, 0.021, 4.589], [9.26, 5.83, 1.323], [10.903, 12.862, 5.989], [3.072, 2.905, 6.245], [2.434, 2.288, 4.018], [4.795, 14.067, 4.616], [12.828, 3.468, 4.182], [11.292, 10.529, 9.842], [4.748, 10.282, 13.242], [0.111, 11.034, 13.634], [13.145, 6.157, 9.279], [7.837, 8.985, 0.055], [3.577, 0.996, 9.387], [8.147, 10.876, 1.617], [6.689, 4.722, 6.158], [10.228, 11.935, 11.383], [3.26, 8.516, 3.41], [8.225, 10.904, 11.866], [4.239, 2.276, 14.516], [0.27, 13.641, 11.261], [4.068, 12.308, 14.147], [7.937, 13.414, 9.1], [3.363, 10.099, 9.55], [10.275, 9.125, 3.34], [0.318, 7.459, 5.526], [1.553, 9.347, 10.798], [13.04, 5.943, 1.497], [2.355, 6.173, 11.159], [10.54, 1.563, 8.843], [6.109, 6.432, 3.066], [3.753, 4.299, 1.009], [8.732, 2.827, 13.522], [8.34, 3.376, 7.275], [1.558, 12.526, 7.433], [13.595, 9.124, 0.014], [13.356, 4.61, 12.455], [0.81, 5.502, 6.688], [13.05, 13.678, 12.792], [9.636, 1.83, 4.375], [10.276, 3.444, 10.212], [7.13, 0.851, 10.116], [12.144, 2.214, 7.218], [12.583, 11.505, 5.067], [5.668, 1.553, 8.412], [6.489, 4.1, 10.46], [1.437, 10.976, 2.265], [11.496, 7.407, 4.362], [8.874, 7.472, 6.516], [3.456, 0.45, 1.274], [1.954, 0.314, 12.468], [0.349, 2.933, 0.561], [11.872, 10.834, 2.93], [9.469, 11.323, 6.99], [14.016, 11.925, 8.296], [8.061, 3.184, 3.205], [6.179, 3.059, 4.602], [9.698, 7.633, 14.298], [12.09, 1.305, 12.634]]}}, "run_times": ["melt and quench on a learned NEP in LAMMPS, and an anneal on PET-MAD-S 1.6, 6 runs (100 atoms): 980 to 1,199 s each on 4 vCPUs (AMD EPYC, Intel Xeon).", "r²SCAN+rVV10 relaxation in VASP, 6 runs (100 atoms): 389 to 2,600 s each on 16 vCPUs (AMD EPYC, Intel Xeon).", "r²SCAN response to a field in VASP, 4 runs (100 atoms): 1,420 to 2,636 s each on 16 vCPUs (AMD EPYC, Intel Xeon).", "r²SCAN+rVV10 force constants in VASP, 4 runs (100 atoms): 351 to 512 s each on 16 vCPUs (AMD EPYC).", "r²SCAN+rVV10 elastic constants in VASP, 6 runs (100 atoms): 729 to 1,267 s each on 16 vCPUs (AMD EPYC).", "HSE06 levels in VASP, 4 runs (100 atoms): 146 to 219 s each on 16 vCPUs (AMD EPYC).", "r²SCAN optical spectrum in VASP, 4 runs (100 atoms): 452 to 950 s each on 16 vCPUs (AMD EPYC, Intel Xeon)."]}